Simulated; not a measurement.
{"formula": "CeIr2Si2", "space_group": "P4/nmm", "property": "orbital make-up of the electronic states", "method": {"name": "r²SCAN, with Löwdin's projections of the states", "program": "our DFT code", "known_error": "In our tests on 61 crystals, our DFT code and VASP agreed within 0.05 eV on a centre and 1 point on a share nine times in ten, but another choice of orbitals often changes a share by 10 to 60% of itself, and typically moves a centre by 0.1 eV, or by 0.3 for an early metal's d and 0.7 for a metal's p."}, "notes": ["Our DFT code projects the states on free atoms' orbitals, made orthogonal by Löwdin's method, and our own script averages over energy, so counts and shares are approximate.", "A shell's centre is the mean energy of the middle 80% of its filled states, over all its element's atoms, and its marks are the means around their 10% and 90% points. Its count includes its share of the bonds, so a formally empty shell has one too.", "Energies are from the Fermi level, and states are counted down to −12 eV, or −17 for Ce 5d and Si 3p. A shell may have gaps between its marks, so its centre is a mean and needn't be a level. Weight in a distant band can pull a mark far out, and the centre too.", "Densities of states are of both spins, and are converged to about 5%, except beside narrow peaks and in dips. Those at the Fermi level are averaged over about 0.1 eV, so beside a steep edge they take in its tail.", "The rest of the states lies in shells that aren't named, such as most elements' outer s, or in no orbital, as between the atoms. Most metals' empty p shells aren't projected on, so their neighbours' counts and shares take in part of that weight.", "The d shell of Ce is wide enough to take in part of the neighbours' states, so its weight in the filled states and at the Fermi level can be too high.", "These states are calculated without spin–orbit coupling, which would split Ce 4f and Ir 5d.", "The remaining notes are on the crystal's structure and ground state.", "r²SCAN leaves the 4f electron of trivalent Ce at the Fermi level, which can make an insulator a metal. A partly filled 4f shell has several states in r²SCAN, and a calculation can end in one that is up to 0.1 eV per atom above the lowest.", "r²SCAN can give a metal moments that are too large, or that the real one lacks, and can choose the wrong order."], "caution": "The crystal's structure or ground state is in some doubt; see the notes after the results.", "structure": {"origin_choice": 2, "cell": {"a": 4.157, "c": 9.859}, "sites": [["Ce", "2c", 0.25, 0.25, 0.2564], ["Ir", "2a", 0.75, 0.25, 0], ["Ir", "2c", 0.25, 0.25, 0.6274], ["Si", "2b", 0.75, 0.25, 0.5], ["Si", "2c", 0.25, 0.25, 0.8708]], "relaxed_in": "r²SCAN", "starting_structure": "a calculated one from the Materials Project"}, "values": {"filled_shells": {"Ce 5d": {"electrons_per_atom": 2.4, "centre_eV": -3.0, "lower_mark_eV": -8.1, "upper_mark_eV": -0.4}, "Ce 4f": {"electrons_per_atom": 1.1, "centre_eV": -0.66, "lower_mark_eV": -3.1, "upper_mark_eV": -0.1}, "Ir 5d": {"electrons_per_atom": 8.0, "centre_eV": -3.45, "lower_mark_eV": -5.9, "upper_mark_eV": -1.5}, "Si 3p": {"electrons_per_atom": 2.7, "centre_eV": -4.09, "lower_mark_eV": -6.9, "upper_mark_eV": -0.7}}, "states_at_the_fermi_level_per_eV_per_atom": 0.62, "mean_states_per_eV_per_atom_in_ranges_from_the_fermi_level": {"−1.5 to 0 eV": 0.61, "−0.3 to 0 eV": 0.66, "0 to 0.3 eV": 0.67, "0 to 1.5 eV": 1.92}, "shares_at_the_fermi_level_percent": {"Ce 4f": 50, "Ir 5d": 16, "Si 3p": 15, "Ce 5d": 14, "the rest": 6}, "states_at_the_fermi_level_per_eV_per_atom_of_its_element": {"Ce 5d": 0.44, "Ce 4f": 1.53, "Ir 5d": 0.24, "Si 3p": 0.23}}, "ground_state": {"method": "r²SCAN", "program": "our DFT code", "energy_above_hull_meV_per_atom": 0, "magnetic_order": "antiferromagnetic", "kind_of_order_is_decided_in_this_method": false}, "notes_on_the_results": {"notes": ["Within 1.5 eV of the Fermi level the density of states, per eV and atom and averaged over about 0.1 eV, is highest (4.47) at +1.15 eV. It stays above half of that from +0.93 to +1.33 eV. Within 1.5 eV of the Fermi level it is lowest (0.38) at the lower end of that range.", "The remaining notes are on the crystal's structure and ground state.", "The magnetic order is undecided, since the lowest states are too close to rank with confidence."]}, "run_times": {"this_property": ["Our DFT code, r²SCAN single point with density of states (20 atoms, 243 k-points, 1,024-point k-mesh for the density of states, spin-polarised): 77 s on 16 vCPUs (AMD EPYC)."]}}